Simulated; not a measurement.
{"material": "amorphous Ta₀.₉Sr₀.₁O₂.₃₅ on GaN", "family": "amorphous insulators on GaN and silicon carbide", "design": {"channel": "GaN", "host": "Ta", "guest": "Sr", "share": 0.1, "nitrogen": 0}, "what": "one periodic stack of amorphous Ta₀.₉Sr₀.₁O₂.₃₅ and GaN(0001), with two interfaces", "formula": "Ga120Sr3Ta28H18N120O82", "method": "Quenched from the melt with the learned potential PET-MAD, and partly relaxed in r²SCAN with the channel's inner planes held. The barriers use this stack's line-up, HSE06 edges for the channel, and dielectric-dependent PBE0 edges for the vibrating glass. The channel is two mirrored halves, whose backs are capped with hydrogen and face each other across a gap.", "check_against_measurements": {"summary": "Barriers for holes were compared with 18 photoemission values from three groups, mostly of simple oxides on GaN. A change of insulator within one group's values was 0.63 eV off, against 1.03 eV for predicting no change, but among the metal oxides alone it was hardly better than predicting no change. Barriers for electrons failed the same check (1.6 eV off, no better than no change), and oxynitrides, the interface's own dipole and the other properties are unchecked.", "properties": {"barrier for holes": {"bar": "missed, with an error in a change of 0.63 eV, where 0.5 was allowed and predicting no change gives 1.03", "least_change_taken_as_resolved": "0.65 eV"}}, "failed": {"barrier for electrons": "an error in a change of 1.63 eV, against a bar of 0.50 and 1.60 for predicting no change"}}, "known_limit": "Against 12 measured cases on GaN and SiC, ten of this method's conduction edges were within about 0.8 eV, as often high as low. MgO's was about 3 eV too low, and that of an oxide of Al and Ti 1.5 eV too high. So a change in the barrier for electrons between insulators was no better than predicting none.", "caveats": ["By our own rule, a cell is partly crystallised if its cations' strongest Bragg peak is over half a perfect crystal's. Glassy ones have 0.15 to 0.4 of it, and some lie between.", "The hybrid's gaps of these glasses can miss those of real films by about 2 eV either way. Silica's is 9.9 eV against a measured 8.9 (Afanas'ev and Stesmans, 2000), and MgO's barriers on GaN are 2.3 eV for holes and 0.1 for electrons, against a measured 1.2 and 2.8 (Supardan and colleagues, 2019)."], "against_photoemission": "This very pair wasn't compared. In the check's Ta₂O₅ on GaN, the insulator's conduction edge over the channel's valence edge is 0.78 eV above one group's measured value, and the barrier for holes is 0.44 eV above one group's measured value. This design may miss by another amount.", "quench_ps": 13.8, "partly_crystallised": false, "strongest_bragg_peak_of_the_cations": 0.298, "barriers_ev": {"electrons": 1.569, "holes": 1.009}, "r2scan_gap_at_one_k_point_ev": 2.409, "largest_force_left_ev_angstrom": 0.11, "structure_from_learned_potential": {"lattice_angstrom": [[9.567, 5.524, 0.0], [-9.567, 5.524, 0.0], [0.0, 0.0, 47.208]], "sites_fractional": [["Ga", 0.9998, 0.4963, 0.595], ["Ga", 0.1693, 0.8375, 0.5946], ["Ga", 0.0017, 0.0001, 0.5944], ["Ga", 0.1652, 0.3285, 0.5935], ["Ga", 0.3373, 0.6697, 0.5964], ["Ga", 0.3363, 0.1679, 0.5943], ["Ga", 0.5042, 0.5009, 0.5934], ["Ga", 0.6702, 0.8349, 0.5931], ["Ga", 0.5004, 0.9981, 0.5957], ["Ga", 0.6669, 0.3313, 0.5942], ["Ga", 0.8381, 0.6685, 0.5915], ["Ga", 0.8295, 0.163, 0.5926], ["N", 0.1676, 0.6665, 0.5829], ["N", 0.3383, 0.0015, 0.5808], ["N", 0.1687, 0.1661, 0.5801], ["N", 0.3334, 0.5001, 0.5825], ["N", 0.5012, 0.8335, 0.5812], ["N", 0.5025, 0.3342, 0.5808], ["N", 0.6679, 0.6669, 0.5793], ["N", 0.8368, 0.0011, 0.5804], ["N", 0.6644, 0.1637, 0.5803], ["N", 0.8348, 0.4971, 0.5811], ["N", 0.0041, 0.8362, 0.5798], ["N", 0.9991, 0.3303, 0.5803], ["Ga", 0.1671, 0.6669, 0.5403], ["Ga", 0.3345, 0.0004, 0.5396], ["Ga", 0.1669, 0.1663, 0.5392], ["Ga", 0.3333, 0.5003, 0.5399], ["Ga", 0.4999, 0.8336, 0.5397], ["Ga", 0.5002, 0.3332, 0.5394], ["Ga", 0.6665, 0.6668, 0.5387], ["Ga", 0.8343, 0.0002, 0.5391], ["Ga", 0.6656, 0.1657, 0.5392], ["Ga", 0.8335, 0.499, 0.5394], ["Ga", 0.0012, 0.8344, 0.5389], ["Ga", 0.9999, 0.333, 0.5392], ["N", 0.0, 0.5, 0.5258], ["N", 0.1667, 0.8333, 0.5258], ["N", 0.0, 0.0, 0.5258], ["N", 0.1667, 0.3333, 0.5258], ["N", 0.3333, 0.6667, 0.5258], ["N", 0.3333, 0.1667, 0.5258], ["N", 0.5, 0.5, 0.5258], ["N", 0.6667, 0.8333, 0.5258], ["N", 0.5, 0.0, 0.5258], ["N", 0.6667, 0.3333, 0.5258], ["N", 0.8333, 0.6667, 0.5258], ["N", 0.8333, 0.1667, 0.5258], ["Ga", 0.0, 0.5, 0.4843], ["Ga", 0.1667, 0.8333, 0.4843], ["Ga", 0.0, 0.0, 0.4843], ["Ga", 0.1667, 0.3333, 0.4843], ["Ga", 0.3333, 0.6667, 0.4843], ["Ga", 0.3333, 0.1667, 0.4843], ["Ga", 0.5, 0.5, 0.4843], ["Ga", 0.6667, 0.8333, 0.4843], ["Ga", 0.5, 0.0, 0.4843], ["Ga", 0.6667, 0.3333, 0.4843], ["Ga", 0.8333, 0.6667, 0.4843], ["Ga", 0.8333, 0.1667, 0.4843], ["N", 0.1667, 0.6667, 0.4708], ["N", 0.3333, 1.0, 0.4708], ["N", 0.1667, 0.1667, 0.4708], ["N", 0.3333, 0.5, 0.4708], ["N", 0.5, 0.8333, 0.4708], ["N", 0.5, 0.3333, 0.4708], ["N", 0.6667, 0.6667, 0.4708], ["N", 0.8333, 1.0, 0.4708], ["N", 0.6667, 0.1667, 0.4708], ["N", 0.8333, 0.5, 0.4708], ["N", 0.0, 0.8333, 0.4708], ["N", 1.0, 0.3333, 0.4708], ["Ga", 0.1667, 0.6667, 0.4293], ["Ga", 0.3333, 1.0, 0.4293], ["Ga", 0.1667, 0.1667, 0.4293], ["Ga", 0.3333, 0.5, 0.4293], ["Ga", 0.5, 0.8333, 0.4293], ["Ga", 0.5, 0.3333, 0.4293], ["Ga", 0.6667, 0.6667, 0.4293], ["Ga", 0.8333, 1.0, 0.4293], ["Ga", 0.6667, 0.1667, 0.4293], ["Ga", 0.8333, 0.5, 0.4293], ["Ga", 0.0, 0.8333, 0.4293], ["Ga", 1.0, 0.3333, 0.4293], ["N", 0.0, 0.5, 0.4157], ["N", 0.1667, 0.8333, 0.4157], ["N", 0.0, 0.0, 0.4157], ["N", 0.1667, 0.3333, 0.4157], ["N", 0.3333, 0.6667, 0.4157], ["N", 0.3333, 0.1667, 0.4157], ["N", 0.5, 0.5, 0.4157], ["N", 0.6667, 0.8333, 0.4157], ["N", 0.5, 0.0, 0.4157], ["N", 0.6667, 0.3333, 0.4157], ["N", 0.8333, 0.6667, 0.4157], ["N", 0.8333, 0.1667, 0.4157], ["Ga", 0.0, 0.5, 0.3743], ["Ga", 0.1667, 0.8333, 0.3743], ["Ga", 0.0, 0.0, 0.3743], ["Ga", 0.1667, 0.3333, 0.3743], ["Ga", 0.3333, 0.6667, 0.3743], ["Ga", 0.3333, 0.1667, 0.3743], ["Ga", 0.5, 0.5, 0.3743], ["Ga", 0.6667, 0.8333, 0.3743], ["Ga", 0.5, 0.0, 0.3743], ["Ga", 0.6667, 0.3333, 0.3743], ["Ga", 0.8333, 0.6667, 0.3743], ["Ga", 0.8333, 0.1667, 0.3743], ["N", 0.1667, 0.6667, 0.3607], ["N", 0.3333, 1.0, 0.3607], ["N", 0.1667, 0.1667, 0.3607], ["N", 0.3333, 0.5, 0.3607], ["N", 0.5, 0.8333, 0.3607], ["N", 0.5, 0.3333, 0.3607], ["N", 0.6667, 0.6667, 0.3607], ["N", 0.8333, 1.0, 0.3607], ["N", 0.6667, 0.1667, 0.3607], ["N", 0.8333, 0.5, 0.3607], ["N", 0.0, 0.8333, 0.3607], ["N", 1.0, 0.3333, 0.3607], ["H", 0.3333, 1.0, 0.3391], ["H", 0.1667, 0.1667, 0.3391], ["H", 0.3333, 0.5, 0.3391], ["H", 0.5, 0.8333, 0.3391], ["H", 0.6667, 0.6667, 0.3391], ["H", 0.6667, 0.1667, 0.3391], ["H", 0.8333, 0.5, 0.3391], ["H", 0.0, 0.8333, 0.3391], ["H", 1.0, 0.3333, 0.3391], ["Ga", 0.001, 0.503, 0.003], ["Ga", 0.1656, 0.837, 0.999], ["Ga", 0.0034, 0.0047, 0.998], ["Ga", 0.1625, 0.336, 0.0007], ["Ga", 0.3297, 0.6691, 0.9975], ["Ga", 0.3422, 0.1769, 0.9991], ["Ga", 0.499, 0.5069, 0.0012], ["Ga", 0.6645, 0.8355, 0.0006], ["Ga", 0.4994, 0.0044, 0.9996], ["Ga", 0.6698, 0.3369, 0.003], ["Ga", 0.8298, 0.6671, 0.0013], ["Ga", 0.8301, 0.1667, 0.0006], ["N", 0.1695, 0.6745, 0.0142], ["N", 0.3327, 0.0045, 0.0125], ["N", 0.1706, 0.1705, 0.0123], ["N", 0.3275, 0.5025, 0.0134], ["N", 0.4959, 0.8351, 0.0131], ["N", 0.5039, 0.3428, 0.0145], ["N", 0.666, 0.6719, 0.0147], ["N", 0.8357, 0.0007, 0.0131], ["N", 0.6655, 0.1659, 0.0148], ["N", 0.8352, 0.5044, 0.015], ["N", 0.9992, 0.8373, 0.0124], ["N", 0.9951, 0.3321, 0.0147], ["Ga", 0.1686, 0.6688, 0.055], ["Ga", 0.3333, 0.0004, 0.0543], ["Ga", 0.1675, 0.1669, 0.0543], ["Ga", 0.3323, 0.5009, 0.0547], ["Ga", 0.4988, 0.8331, 0.0544], ["Ga", 0.5001, 0.3346, 0.0554], ["Ga", 0.6666, 0.6675, 0.0554], ["Ga", 0.8341, 0.9998, 0.0546], ["Ga", 0.6665, 0.1657, 0.0555], ["Ga", 0.8338, 0.5007, 0.0558], ["Ga", 0.0005, 0.8344, 0.0544], ["Ga", 0.9991, 0.3326, 0.0555], ["N", 0.0, 0.5, 0.0686], ["N", 0.1667, 0.8333, 0.0686], ["N", 0.0, 0.0, 0.0686], ["N", 0.1667, 0.3333, 0.0686], ["N", 0.3333, 0.6667, 0.0686], ["N", 0.3333, 0.1667, 0.0686], ["N", 0.5, 0.5, 0.0686], ["N", 0.6667, 0.8333, 0.0686], ["N", 0.5, 0.0, 0.0686], ["N", 0.6667, 0.3333, 0.0686], ["N", 0.8333, 0.6667, 0.0686], ["N", 0.8333, 0.1667, 0.0686], ["Ga", 0.0, 0.5, 0.11], ["Ga", 0.1667, 0.8333, 0.11], ["Ga", 0.0, 0.0, 0.11], ["Ga", 0.1667, 0.3333, 0.11], ["Ga", 0.3333, 0.6667, 0.11], ["Ga", 0.3333, 0.1667, 0.11], ["Ga", 0.5, 0.5, 0.11], ["Ga", 0.6667, 0.8333, 0.11], ["Ga", 0.5, 0.0, 0.11], ["Ga", 0.6667, 0.3333, 0.11], ["Ga", 0.8333, 0.6667, 0.11], ["Ga", 0.8333, 0.1667, 0.11], ["N", 0.1667, 0.6667, 0.1236], ["N", 0.3333, 1.0, 0.1236], ["N", 0.1667, 0.1667, 0.1236], ["N", 0.3333, 0.5, 0.1236], ["N", 0.5, 0.8333, 0.1236], ["N", 0.5, 0.3333, 0.1236], ["N", 0.6667, 0.6667, 0.1236], ["N", 0.8333, 1.0, 0.1236], ["N", 0.6667, 0.1667, 0.1236], ["N", 0.8333, 0.5, 0.1236], ["N", 0.0, 0.8333, 0.1236], ["N", 1.0, 0.3333, 0.1236], ["Ga", 0.1667, 0.6667, 0.165], ["Ga", 0.3333, 1.0, 0.165], ["Ga", 0.1667, 0.1667, 0.165], ["Ga", 0.3333, 0.5, 0.165], ["Ga", 0.5, 0.8333, 0.165], ["Ga", 0.5, 0.3333, 0.165], ["Ga", 0.6667, 0.6667, 0.165], ["Ga", 0.8333, 1.0, 0.165], ["Ga", 0.6667, 0.1667, 0.165], ["Ga", 0.8333, 0.5, 0.165], ["Ga", 0.0, 0.8333, 0.165], ["Ga", 1.0, 0.3333, 0.165], ["N", 0.0, 0.5, 0.1786], ["N", 0.1667, 0.8333, 0.1786], ["N", 0.0, 0.0, 0.1786], ["N", 0.1667, 0.3333, 0.1786], ["N", 0.3333, 0.6667, 0.1786], ["N", 0.3333, 0.1667, 0.1786], ["N", 0.5, 0.5, 0.1786], ["N", 0.6667, 0.8333, 0.1786], ["N", 0.5, 0.0, 0.1786], ["N", 0.6667, 0.3333, 0.1786], ["N", 0.8333, 0.6667, 0.1786], ["N", 0.8333, 0.1667, 0.1786], ["Ga", 0.0, 0.5, 0.2201], ["Ga", 0.1667, 0.8333, 0.2201], ["Ga", 0.0, 0.0, 0.2201], ["Ga", 0.1667, 0.3333, 0.2201], ["Ga", 0.3333, 0.6667, 0.2201], ["Ga", 0.3333, 0.1667, 0.2201], ["Ga", 0.5, 0.5, 0.2201], ["Ga", 0.6667, 0.8333, 0.2201], ["Ga", 0.5, 0.0, 0.2201], ["Ga", 0.6667, 0.3333, 0.2201], ["Ga", 0.8333, 0.6667, 0.2201], ["Ga", 0.8333, 0.1667, 0.2201], ["N", 0.1667, 0.6667, 0.2336], ["N", 0.3333, 1.0, 0.2336], ["N", 0.1667, 0.1667, 0.2336], ["N", 0.3333, 0.5, 0.2336], ["N", 0.5, 0.8333, 0.2336], ["N", 0.5, 0.3333, 0.2336], ["N", 0.6667, 0.6667, 0.2336], ["N", 0.8333, 1.0, 0.2336], ["N", 0.6667, 0.1667, 0.2336], ["N", 0.8333, 0.5, 0.2336], ["N", 0.0, 0.8333, 0.2336], ["N", 1.0, 0.3333, 0.2336], ["H", 0.3333, 1.0, 0.2552], ["H", 0.1667, 0.1667, 0.2552], ["H", 0.3333, 0.5, 0.2552], ["H", 0.5, 0.8333, 0.2552], ["H", 0.6667, 0.6667, 0.2552], ["H", 0.6667, 0.1667, 0.2552], ["H", 0.8333, 0.5, 0.2552], ["H", 0.0, 0.8333, 0.2552], ["H", 1.0, 0.3333, 0.2552], ["O", 0.1359, 0.2224, 0.9095], ["Ta", 0.4889, 0.6573, 0.9342], ["O", 0.183, 0.4181, 0.8582], ["O", 0.2556, 0.2168, 0.8457], ["Ta", 0.6388, 0.9883, 0.9368], ["O", 0.9696, 0.3122, 0.9109], ["O", 0.1739, 0.5726, 0.907], ["Ta", 0.3122, 0.6142, 0.7346], ["O", 0.6883, 0.8325, 0.6316], ["O", 0.0462, 0.7722, 0.7375], ["O", 0.9333, 0.185, 0.8608], ["O", 0.3196, 0.0471, 0.7283], ["Ta", 0.5585, 0.864, 0.7779], ["O", 0.3234, 0.6787, 0.9574], ["O", 0.1596, 0.8352, 0.959], ["O", 0.8887, 0.7032, 0.7921], ["O", 0.7566, 0.6452, 0.6832], ["Ta", 0.1762, 0.4092, 0.8965], ["O", 0.505, 0.3101, 0.8704], ["O", 0.6561, 0.2915, 0.6328], ["O", 0.6781, 0.7927, 0.7818], ["O", 0.0256, 0.0345, 0.9578], ["Ta", 0.3284, 0.1337, 0.87], ["Ta", 0.5401, 0.0391, 0.8264], ["O", 0.4998, 0.277, 0.7493], ["O", 0.2745, 0.7606, 0.7349], ["O", 0.697, 0.7225, 0.8368], ["Ta", 0.6536, 0.639, 0.7162], ["O", 0.1107, 0.9087, 0.6861], ["O", 0.8527, 0.1782, 0.7343], ["O", 0.6242, 0.9795, 0.6824], ["Ta", 0.7968, 0.6249, 0.9247], ["O", 0.8131, 0.1594, 0.6331], ["O", 0.9494, 0.5941, 0.9234], ["O", 0.6663, 0.0405, 0.7988], ["Ta", 0.6513, 0.1603, 0.6572], ["O", 0.5134, 0.8358, 0.9157], ["O", 0.3643, 0.5054, 0.9105], ["O", 0.6346, 0.8455, 0.9619], ["O", 0.3268, 0.1726, 0.6329], ["Sr", 0.2124, 0.5614, 0.8107], ["O", 0.7404, 0.5995, 0.7445], ["O", 0.7756, 0.4181, 0.7751], ["O", 0.3627, 0.6918, 0.6357], ["O", 0.5345, 0.1927, 0.8084], ["O", 0.9507, 0.8297, 0.9183], ["Ta", 0.8062, 0.1955, 0.8849], ["Ta", 0.1361, 0.6562, 0.9379], ["O", 0.6523, 0.0715, 0.859], ["Ta", 0.4451, 0.7941, 0.6685], ["O", 0.6821, 0.3182, 0.9651], ["Ta", 0.7695, 0.0117, 0.7092], ["Ta", 0.6941, 0.4443, 0.8642], ["O", 0.5309, 0.5181, 0.6329], ["O", 0.64, 0.4199, 0.9189], ["O", 0.7971, 0.6437, 0.9635], ["O", 0.1352, 0.0017, 0.8826], ["Ta", 0.1478, 0.9393, 0.9202], ["O", 0.5456, 0.4872, 0.7908], ["Ta", 0.6879, 0.6775, 0.6486], ["Sr", 0.3376, 0.429, 0.668], ["O", 0.0219, 0.0103, 0.6335], ["Ta", 0.1733, 0.0204, 0.6522], ["O", 0.1852, 0.8825, 0.6323], ["Ta", 0.7091, 0.6618, 0.8025], ["Ta", 0.081, 0.2042, 0.8339], ["O", 0.8229, 0.1323, 0.9613], ["Ta", 0.5479, 0.2407, 0.9373], ["O", 0.8001, 0.3577, 0.872], ["O", 0.0643, 0.5993, 0.7811], ["O", 0.4891, 0.5497, 0.9642], ["O", 0.5163, 0.4284, 0.7027], ["O", 0.5192, 0.9959, 0.6359], ["O", 0.328, 0.6377, 0.6939], ["O", 0.3563, 0.1131, 0.9116], ["O", 0.7623, 0.8457, 0.7194], ["O", 0.5942, 0.9357, 0.7425], ["O", 0.9816, 0.0201, 0.8267], ["Ta", 0.9351, 0.6137, 0.761], ["O", 0.3782, 0.0231, 0.8506], ["O", 0.4805, 0.6047, 0.7326], ["O", 0.0419, 0.5264, 0.9657], ["O", 0.1972, 0.8176, 0.908], ["O", 0.1438, 0.441, 0.7382], ["O", 0.7064, 0.4786, 0.8264], ["O", 0.6484, 0.1559, 0.9149], ["O", 0.283, 0.1882, 0.6855], ["Ta", 0.4375, 0.2345, 0.7087], ["O", 0.6573, 0.6904, 0.9182], ["O", 0.9134, 0.0981, 0.6845], ["O", 0.8074, 0.0434, 0.911], ["O", 0.9922, 0.4527, 0.6336], ["O", 0.8367, 0.6789, 0.6297], ["O", 0.1162, 0.3157, 0.9625], ["O", 0.9236, 0.4844, 0.7278], ["O", 0.8283, 0.2815, 0.6814], ["O", 0.7892, 0.6197, 0.8804], ["O", 0.4281, 0.8567, 0.813], ["Sr", 0.8659, 0.8827, 0.8697], ["O", 0.3337, 0.8655, 0.6838], ["Ta", 0.9655, 0.3524, 0.717], ["Ta", 0.593, 0.3471, 0.7831], ["Ta", 0.9837, 0.3027, 0.6523], ["O", 0.1377, 0.3085, 0.633], ["O", 0.3859, 0.6813, 0.7735], ["O", 0.4006, 0.2124, 0.9619], ["O", 0.0937, 0.387, 0.6854], ["Ta", 0.2107, 0.8713, 0.7142], ["O", 0.5211, 0.0332, 0.9599], ["Ta", 0.9963, 0.1726, 0.9392], ["O", 0.5479, 0.186, 0.6871], ["O", 0.1031, 0.3109, 0.8035], ["O", 0.5628, 0.7057, 0.6779]]}, "structure_after_r2scan": {"lattice_angstrom": [[9.567, 5.524, 0.0], [-9.567, 5.524, 0.0], [0.0, 0.0, 47.208]], "sites_fractional": [["Ga", 0.9993, 0.5006, 0.5939], ["Ga", 0.1689, 0.8369, 0.5941], ["Ga", 0.0005, 0.9993, 0.5948], ["Ga", 0.1627, 0.3289, 0.5931], ["Ga", 0.3359, 0.6683, 0.5963], ["Ga", 0.3334, 0.1661, 0.5946], ["Ga", 0.5017, 0.4987, 0.5933], ["Ga", 0.6684, 0.8324, 0.5943], ["Ga", 0.4998, 0.9971, 0.5949], ["Ga", 0.665, 0.3293, 0.5946], ["Ga", 0.8351, 0.667, 0.5922], ["Ga", 0.8292, 0.1628, 0.5926], ["N", 0.1686, 0.6677, 0.5821], ["N", 0.3375, 0.0016, 0.5805], ["N", 0.1661, 0.1654, 0.5802], ["N", 0.3321, 0.4993, 0.582], ["N", 0.5008, 0.8317, 0.5812], ["N", 0.5007, 0.332, 0.5809], ["N", 0.6659, 0.6656, 0.5795], ["N", 0.8347, 0.9991, 0.5809], ["N", 0.6643, 0.1636, 0.5801], ["N", 0.8316, 0.4964, 0.5809], ["N", 0.0018, 0.8345, 0.5801], ["N", 0.997, 0.3321, 0.5801], ["Ga", 0.1674, 0.6672, 0.54], ["Ga", 0.3345, 0.0007, 0.5396], ["Ga", 0.1666, 0.1662, 0.5393], ["Ga", 0.3333, 0.5004, 0.5399], ["Ga", 0.5001, 0.8333, 0.5398], ["Ga", 0.5001, 0.3328, 0.5395], ["Ga", 0.6664, 0.6668, 0.5389], ["Ga", 0.8338, 0.9996, 0.5394], ["Ga", 0.6658, 0.166, 0.5392], ["Ga", 0.8327, 0.499, 0.5394], ["Ga", 0.0006, 0.8341, 0.5392], ["Ga", 0.9995, 0.3332, 0.5391], ["N", 0.0, 0.5, 0.5258], ["N", 0.1667, 0.8333, 0.5258], ["N", 0.0, 0.0, 0.5258], ["N", 0.1667, 0.3333, 0.5258], ["N", 0.3333, 0.6667, 0.5258], ["N", 0.3333, 0.1667, 0.5258], ["N", 0.5, 0.5, 0.5258], ["N", 0.6667, 0.8333, 0.5258], ["N", 0.5, 0.0, 0.5258], ["N", 0.6667, 0.3333, 0.5258], ["N", 0.8333, 0.6667, 0.5258], ["N", 0.8333, 0.1667, 0.5258], ["Ga", 0.0, 0.5, 0.4843], ["Ga", 0.1667, 0.8333, 0.4843], ["Ga", 0.0, 0.0, 0.4843], ["Ga", 0.1667, 0.3333, 0.4843], ["Ga", 0.3333, 0.6667, 0.4843], ["Ga", 0.3333, 0.1667, 0.4843], ["Ga", 0.5, 0.5, 0.4843], ["Ga", 0.6667, 0.8333, 0.4843], ["Ga", 0.5, 0.0, 0.4843], ["Ga", 0.6667, 0.3333, 0.4843], ["Ga", 0.8333, 0.6667, 0.4843], ["Ga", 0.8333, 0.1667, 0.4843], ["N", 0.1667, 0.6667, 0.4708], ["N", 0.3333, 1.0, 0.4708], ["N", 0.1667, 0.1667, 0.4708], ["N", 0.3333, 0.5, 0.4708], ["N", 0.5, 0.8333, 0.4708], ["N", 0.5, 0.3333, 0.4708], ["N", 0.6667, 0.6667, 0.4708], ["N", 0.8333, 1.0, 0.4708], ["N", 0.6667, 0.1667, 0.4708], ["N", 0.8333, 0.5, 0.4708], ["N", 0.0, 0.8333, 0.4708], ["N", 1.0, 0.3333, 0.4708], ["Ga", 0.1667, 0.6667, 0.4293], ["Ga", 0.3333, 1.0, 0.4293], ["Ga", 0.1667, 0.1667, 0.4293], ["Ga", 0.3333, 0.5, 0.4293], ["Ga", 0.5, 0.8333, 0.4293], ["Ga", 0.5, 0.3333, 0.4293], ["Ga", 0.6667, 0.6667, 0.4293], ["Ga", 0.8333, 1.0, 0.4293], ["Ga", 0.6667, 0.1667, 0.4293], ["Ga", 0.8333, 0.5, 0.4293], ["Ga", 0.0, 0.8333, 0.4293], ["Ga", 1.0, 0.3333, 0.4293], ["N", 0.0, 0.5, 0.4157], ["N", 0.1667, 0.8333, 0.4157], ["N", 0.0, 0.0, 0.4157], ["N", 0.1667, 0.3333, 0.4157], ["N", 0.3333, 0.6667, 0.4157], ["N", 0.3333, 0.1667, 0.4157], ["N", 0.5, 0.5, 0.4157], ["N", 0.6667, 0.8333, 0.4157], ["N", 0.5, 0.0, 0.4157], ["N", 0.6667, 0.3333, 0.4157], ["N", 0.8333, 0.6667, 0.4157], ["N", 0.8333, 0.1667, 0.4157], ["Ga", 0.0, 0.5, 0.3743], ["Ga", 0.1667, 0.8333, 0.3743], ["Ga", 0.0, 0.0, 0.3743], ["Ga", 0.1667, 0.3333, 0.3743], ["Ga", 0.3333, 0.6667, 0.3743], ["Ga", 0.3333, 0.1667, 0.3743], ["Ga", 0.5, 0.5, 0.3743], ["Ga", 0.6667, 0.8333, 0.3743], ["Ga", 0.5, 0.0, 0.3743], ["Ga", 0.6667, 0.3333, 0.3743], ["Ga", 0.8333, 0.6667, 0.3743], ["Ga", 0.8333, 0.1667, 0.3743], ["N", 0.1667, 0.6667, 0.3607], ["N", 0.3333, 1.0, 0.3607], ["N", 0.1667, 0.1667, 0.3607], ["N", 0.3333, 0.5, 0.3607], ["N", 0.5, 0.8333, 0.3607], ["N", 0.5, 0.3333, 0.3607], ["N", 0.6667, 0.6667, 0.3607], ["N", 0.8333, 1.0, 0.3607], ["N", 0.6667, 0.1667, 0.3607], ["N", 0.8333, 0.5, 0.3607], ["N", 0.0, 0.8333, 0.3607], ["N", 1.0, 0.3333, 0.3607], ["H", 0.3333, 1.0, 0.3391], ["H", 0.1667, 0.1667, 0.3391], ["H", 0.3333, 0.5, 0.3391], ["H", 0.5, 0.8333, 0.3391], ["H", 0.6667, 0.6667, 0.3391], ["H", 0.6667, 0.1667, 0.3391], ["H", 0.8333, 0.5, 0.3391], ["H", 0.0, 0.8333, 0.3391], ["H", 1.0, 0.3333, 0.3391], ["Ga", 0.0011, 0.5006, 0.0029], ["Ga", 0.1657, 0.8339, 0.9991], ["Ga", 0.0041, 0.0015, 0.9983], ["Ga", 0.1629, 0.3336, 0.0007], ["Ga", 0.3302, 0.6667, 0.9976], ["Ga", 0.3424, 0.1744, 0.9989], ["Ga", 0.4994, 0.5043, 0.0011], ["Ga", 0.6651, 0.8332, 0.001], ["Ga", 0.4997, 0.0022, 0.9996], ["Ga", 0.6703, 0.335, 0.0024], ["Ga", 0.8295, 0.664, 0.0011], ["Ga", 0.8309, 0.1642, 0.0006], ["N", 0.17, 0.672, 0.0141], ["N", 0.333, 0.0023, 0.0125], ["N", 0.1712, 0.1683, 0.0124], ["N", 0.3283, 0.5007, 0.0133], ["N", 0.4965, 0.8335, 0.013], ["N", 0.5044, 0.3402, 0.0141], ["N", 0.6661, 0.6693, 0.0146], ["N", 0.8365, 0.9986, 0.0132], ["N", 0.6662, 0.1642, 0.0145], ["N", 0.8353, 0.5016, 0.0149], ["N", 0.9991, 0.834, 0.0124], ["N", 0.9955, 0.3297, 0.0146], ["Ga", 0.1685, 0.6684, 0.055], ["Ga", 0.3334, 0.0002, 0.0543], ["Ga", 0.1675, 0.1667, 0.0543], ["Ga", 0.3323, 0.5007, 0.0547], ["Ga", 0.4987, 0.833, 0.0545], ["Ga", 0.5002, 0.3343, 0.0552], ["Ga", 0.6666, 0.6671, 0.0554], ["Ga", 0.8342, 0.9996, 0.0547], ["Ga", 0.6666, 0.1657, 0.0554], ["Ga", 0.8337, 0.5004, 0.0557], ["Ga", 0.0001, 0.8338, 0.0544], ["Ga", 0.9992, 0.3324, 0.0555], ["N", 0.0, 0.5, 0.0686], ["N", 0.1667, 0.8333, 0.0686], ["N", 0.0, 0.0, 0.0686], ["N", 0.1667, 0.3333, 0.0686], ["N", 0.3333, 0.6667, 0.0686], ["N", 0.3333, 0.1667, 0.0686], ["N", 0.5, 0.5, 0.0686], ["N", 0.6667, 0.8333, 0.0686], ["N", 0.5, 0.0, 0.0686], ["N", 0.6667, 0.3333, 0.0686], ["N", 0.8333, 0.6667, 0.0686], ["N", 0.8333, 0.1667, 0.0686], ["Ga", 0.0, 0.5, 0.11], ["Ga", 0.1667, 0.8333, 0.11], ["Ga", 0.0, 0.0, 0.11], ["Ga", 0.1667, 0.3333, 0.11], ["Ga", 0.3333, 0.6667, 0.11], ["Ga", 0.3333, 0.1667, 0.11], ["Ga", 0.5, 0.5, 0.11], ["Ga", 0.6667, 0.8333, 0.11], ["Ga", 0.5, 0.0, 0.11], ["Ga", 0.6667, 0.3333, 0.11], ["Ga", 0.8333, 0.6667, 0.11], ["Ga", 0.8333, 0.1667, 0.11], ["N", 0.1667, 0.6667, 0.1236], ["N", 0.3333, 1.0, 0.1236], ["N", 0.1667, 0.1667, 0.1236], ["N", 0.3333, 0.5, 0.1236], ["N", 0.5, 0.8333, 0.1236], ["N", 0.5, 0.3333, 0.1236], ["N", 0.6667, 0.6667, 0.1236], ["N", 0.8333, 1.0, 0.1236], ["N", 0.6667, 0.1667, 0.1236], ["N", 0.8333, 0.5, 0.1236], ["N", 0.0, 0.8333, 0.1236], ["N", 1.0, 0.3333, 0.1236], ["Ga", 0.1667, 0.6667, 0.165], ["Ga", 0.3333, 1.0, 0.165], ["Ga", 0.1667, 0.1667, 0.165], ["Ga", 0.3333, 0.5, 0.165], ["Ga", 0.5, 0.8333, 0.165], ["Ga", 0.5, 0.3333, 0.165], ["Ga", 0.6667, 0.6667, 0.165], ["Ga", 0.8333, 1.0, 0.165], ["Ga", 0.6667, 0.1667, 0.165], ["Ga", 0.8333, 0.5, 0.165], ["Ga", 0.0, 0.8333, 0.165], ["Ga", 1.0, 0.3333, 0.165], ["N", 0.0, 0.5, 0.1786], ["N", 0.1667, 0.8333, 0.1786], ["N", 0.0, 0.0, 0.1786], ["N", 0.1667, 0.3333, 0.1786], ["N", 0.3333, 0.6667, 0.1786], ["N", 0.3333, 0.1667, 0.1786], ["N", 0.5, 0.5, 0.1786], ["N", 0.6667, 0.8333, 0.1786], ["N", 0.5, 0.0, 0.1786], ["N", 0.6667, 0.3333, 0.1786], ["N", 0.8333, 0.6667, 0.1786], ["N", 0.8333, 0.1667, 0.1786], ["Ga", 0.0, 0.5, 0.2201], ["Ga", 0.1667, 0.8333, 0.2201], ["Ga", 0.0, 0.0, 0.2201], ["Ga", 0.1667, 0.3333, 0.2201], ["Ga", 0.3333, 0.6667, 0.2201], ["Ga", 0.3333, 0.1667, 0.2201], ["Ga", 0.5, 0.5, 0.2201], ["Ga", 0.6667, 0.8333, 0.2201], ["Ga", 0.5, 0.0, 0.2201], ["Ga", 0.6667, 0.3333, 0.2201], ["Ga", 0.8333, 0.6667, 0.2201], ["Ga", 0.8333, 0.1667, 0.2201], ["N", 0.1667, 0.6667, 0.2336], ["N", 0.3333, 1.0, 0.2336], ["N", 0.1667, 0.1667, 0.2336], ["N", 0.3333, 0.5, 0.2336], ["N", 0.5, 0.8333, 0.2336], ["N", 0.5, 0.3333, 0.2336], ["N", 0.6667, 0.6667, 0.2336], ["N", 0.8333, 1.0, 0.2336], ["N", 0.6667, 0.1667, 0.2336], ["N", 0.8333, 0.5, 0.2336], ["N", 0.0, 0.8333, 0.2336], ["N", 1.0, 0.3333, 0.2336], ["H", 0.3333, 1.0, 0.2552], ["H", 0.1667, 0.1667, 0.2552], ["H", 0.3333, 0.5, 0.2552], ["H", 0.5, 0.8333, 0.2552], ["H", 0.6667, 0.6667, 0.2552], ["H", 0.6667, 0.1667, 0.2552], ["H", 0.8333, 0.5, 0.2552], ["H", 0.0, 0.8333, 0.2552], ["H", 1.0, 0.3333, 0.2552], ["O", 0.1411, 0.2093, 0.9108], ["Ta", 0.4931, 0.6474, 0.9338], ["O", 0.1795, 0.3919, 0.859], ["O", 0.2593, 0.1933, 0.845], ["Ta", 0.6394, 0.9773, 0.9371], ["O", 0.9704, 0.2931, 0.9107], ["O", 0.1715, 0.5537, 0.9077], ["Ta", 0.2784, 0.5736, 0.7352], ["O", 0.6807, 0.8205, 0.6328], ["O", 0.016, 0.738, 0.7359], ["O", 0.9294, 0.1587, 0.8606], ["O", 0.2925, 0.0157, 0.728], ["Ta", 0.5251, 0.8111, 0.7812], ["O", 0.3232, 0.6701, 0.9575], ["O", 0.1595, 0.826, 0.9594], ["O", 0.8673, 0.6711, 0.7908], ["O", 0.7373, 0.6228, 0.6845], ["Ta", 0.1803, 0.393, 0.8973], ["O", 0.5046, 0.2754, 0.871], ["O", 0.6523, 0.2876, 0.6333], ["O", 0.6325, 0.7271, 0.7828], ["O", 0.026, 0.0223, 0.9578], ["Ta", 0.3247, 0.1075, 0.8703], ["Ta", 0.5262, 0.9985, 0.8286], ["O", 0.4846, 0.2392, 0.7491], ["O", 0.2409, 0.7202, 0.7336], ["O", 0.6899, 0.6991, 0.8375], ["Ta", 0.6289, 0.6105, 0.7173], ["O", 0.0928, 0.8814, 0.6845], ["O", 0.777, 0.1559, 0.7383], ["O", 0.6082, 0.9555, 0.6841], ["Ta", 0.8004, 0.6118, 0.9247], ["O", 0.8185, 0.1659, 0.6326], ["O", 0.9502, 0.5796, 0.9233], ["O", 0.6466, 0.9856, 0.8016], ["Ta", 0.6435, 0.1513, 0.6568], ["O", 0.5136, 0.8251, 0.9159], ["O", 0.3709, 0.4974, 0.9095], ["O", 0.6356, 0.8348, 0.9621], ["O", 0.3161, 0.1666, 0.633], ["Sr", 0.1807, 0.5327, 0.8127], ["O", 0.715, 0.5628, 0.7441], ["O", 0.7547, 0.3862, 0.7762], ["O", 0.3544, 0.6829, 0.6356], ["O", 0.5242, 0.1484, 0.8089], ["O", 0.9475, 0.8136, 0.9187], ["Ta", 0.8056, 0.1746, 0.8845], ["Ta", 0.1401, 0.6449, 0.9379], ["O", 0.6478, 0.046, 0.8604], ["Ta", 0.4249, 0.7662, 0.6707], ["O", 0.6802, 0.3128, 0.9645], ["Ta", 0.7225, 0.9807, 0.7167], ["Ta", 0.6933, 0.4201, 0.8677], ["O", 0.5207, 0.5072, 0.6327], ["O", 0.6431, 0.4027, 0.9165], ["O", 0.7942, 0.6293, 0.9635], ["O", 0.1313, 0.986, 0.8838], ["Ta", 0.1458, 0.9261, 0.9216], ["O", 0.524, 0.438, 0.7935], ["Ta", 0.6758, 0.6624, 0.6498], ["Sr", 0.3216, 0.4015, 0.6686], ["O", 0.0168, 0.0045, 0.6341], ["Ta", 0.1655, 0.0084, 0.6528], ["O", 0.1852, 0.8777, 0.6317], ["Ta", 0.6911, 0.6158, 0.8052], ["Ta", 0.0825, 0.1813, 0.8345], ["O", 0.8227, 0.1238, 0.9615], ["Ta", 0.5455, 0.2241, 0.9373], ["O", 0.8075, 0.3393, 0.871], ["O", 0.0427, 0.5673, 0.7792], ["O", 0.4874, 0.5366, 0.9637], ["O", 0.4944, 0.3971, 0.7034], ["O", 0.5212, 0.9951, 0.6342], ["O", 0.3044, 0.6077, 0.6936], ["O", 0.3523, 0.0913, 0.9125], ["O", 0.7266, 0.8143, 0.7227], ["O", 0.5572, 0.8938, 0.7461], ["O", 0.9845, 0.998, 0.8272], ["Ta", 0.9103, 0.576, 0.7591], ["O", 0.3654, 0.9866, 0.852], ["O", 0.4491, 0.5698, 0.7325], ["O", 0.0407, 0.5165, 0.9658], ["O", 0.1908, 0.8005, 0.9085], ["O", 0.1168, 0.3938, 0.738], ["O", 0.6995, 0.4563, 0.8298], ["O", 0.6499, 0.1426, 0.9149], ["O", 0.2638, 0.1602, 0.6857], ["Ta", 0.4186, 0.2042, 0.7094], ["O", 0.6585, 0.6784, 0.9177], ["O", 0.9012, 0.0982, 0.7031], ["O", 0.8058, 0.0265, 0.9117], ["O", 0.9949, 0.4817, 0.6332], ["O", 0.8246, 0.6661, 0.6303], ["O", 0.1152, 0.3056, 0.9626], ["O", 0.9032, 0.4451, 0.7276], ["O", 0.8175, 0.2659, 0.6799], ["O", 0.7912, 0.6031, 0.8809], ["O", 0.4062, 0.8122, 0.8157], ["Sr", 0.8611, 0.8608, 0.8695], ["O", 0.3173, 0.8431, 0.6843], ["Ta", 0.9332, 0.2994, 0.718], ["Ta", 0.5714, 0.3022, 0.7837], ["Ta", 0.9808, 0.3271, 0.6506], ["O", 0.1283, 0.3165, 0.632], ["O", 0.3458, 0.6385, 0.774], ["O", 0.399, 0.2015, 0.9615], ["O", 0.0745, 0.365, 0.685], ["Ta", 0.1839, 0.8399, 0.7139], ["O", 0.5216, 0.0273, 0.9598], ["Ta", 0.9958, 0.1618, 0.9396], ["O", 0.5293, 0.162, 0.6862], ["O", 0.0973, 0.2847, 0.8041], ["O", 0.5432, 0.6785, 0.6786]]}, "definitions": "The barrier for holes is the channel's valence edge less the insulator's, and that for electrons is the insulator's conduction edge less the channel's. By our own rule, the glass's valence edge passes over one filled level for every 20 anions, which in oxides usually puts it 0.2 to 0.7 eV under the highest, and with nitrogen can put it further. Its conduction edge passes over up to as many empty levels that are spread over fewer than ten atoms.", "run_times": ["r²SCAN and HSE06 on the channel's crystal (4 atoms): 11 s on 16 vCPUs (Intel Xeon).", "melt, quench and vibrations of the glass with PET-MAD, 6 runs (97 atoms): 2,061 to 2,220 s each on 4 vCPUs (AMD EPYC).", "r²SCAN relaxation of the glass in the DFT code, 6 runs (97 atoms): 237 to 556 s each on 16 vCPUs (AMD EPYC, Intel Xeon).", "levels of the glass in the DFT code, once with HSE06 and twice with dielectric-dependent PBE0, 6 runs (97 atoms): 220 to 418 s each on 16 vCPUs (AMD EPYC, Intel Xeon).", "melt and quench of the insulator on the channel with PET-MAD, 10 runs (281 atoms): 692 to 2,181 s each on 16 vCPUs (AMD EPYC, Intel Xeon).", "r²SCAN relaxation of the stack in the DFT code, 10 runs (371 atoms): 434 to 708 s each on 16 vCPUs (AMD EPYC, Intel Xeon)."]}